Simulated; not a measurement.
{"film": "amorphous SiO₂", "guest": "Fe", "charge": "+1", "method": "Plane-wave PAW DFT in our DFT code, at Γ, in fixed periodic cells with one added atom of the guest. Many starts were proposed by a learned potential, and r²SCAN found every structure here, with a cutoff of 330 eV, coarse grids and a held total spin. Energies are single points at those structures, with a free spin and the program's search for lower electronic states, in r²SCAN, r²SCAN+rVV10 and PBEsol at 570 eV, and in HSE06 and DD-PBE0 at 510 eV. (The cutoffs are smooth, and the program's warnings quote their upper ends, 10% higher.) Another method may prefer another site, spin or path than r²SCAN's. DD-PBE0 is PBE0 with 1/ε∞ of exact exchange, here 0.47. A full shell with a wide gap was tested for a magnetic state only in r²SCAN. There is no spin–orbit coupling, and no thermal or zero-point term. A cell's highest filled and lowest empty Kohn–Sham levels are given where they lie at the guest, shifted for its images, which can put them outside the gap.", "cells": "The film is modelled by 6 periodic cells, with no surface, which were chosen from 12 for a low energy, a wide gap and few dangling bonds. First the learned potential PET-MAD-S 1.6 quenched them from the melt at a median rate of about 80 K/ps, with springs to keep hot anions from pairing. r²SCAN, in an earlier build of our DFT code, then aged each by keeping whichever of over 100 local disturbances lowered it, and r²SCAN+rVV10 relaxed it to zero stress. This record uses 4 of them.", "check_against_measurements": "r²SCAN's barrier at Fe's stablest charge is under half of either of two measurements in oxide on silicon, which disagree: 1.51 eV (Ramappa and Henley, J. Electrochem. Soc., 1999) and 2.8 eV (Kononchuk et al., Appl. Phys. Lett., 1998). In the method's main check, which it missed, singly charged ions' barriers in SiO₂ and As₂Se₃ were about a quarter too low.", "known_errors": "Cells' barriers scatter by a median 21% of their mean. A missed chain leaves a barrier too high, and a missed site too low. Searched twice as hard from another seed, 11 barriers under 2.8 eV moved by a mean of 7% (37% at worst). Higher ones are usually too high: 11 moved by a mean of 12% (39% at worst), mostly downwards. The RPA, at r²SCAN's structures, differed from 113 full shells' barriers by a mean of 4%, and VASP's r²SCAN from 14 barriers by 1%. In cells four times as large, 9 barriers at charge +1 moved by a mean of 1.4%, and 3 other saddles weren't found again. Real films have rarer and deeper traps, and other defects, than a few small cells do.", "film_alone": {"atoms_in_a_cell": {"O": 72, "Si": 36}, "density_g_per_cm3": 2.24, "r²SCAN_permittivity_at_Γ_as_a_median_of_three_cells": {"static": 3.82, "optical": 2.14}, "gap_at_Γ_eV": {"r²SCAN": 6.39, "r²SCAN+rVV10": 6.27, "PBEsol": 5.66, "HSE06": 7.5, "DD-PBE0": 10.58}}, "definitions": "A cell's barrier is the highest top on the lowest chain of hops found that takes the guest from its lowest site to a site at least 10 Å away, and counts from the lowest site. The search, in r²SCAN, pulled the guest from the low sites in many directions, ran elastic bands between some of them, converged the saddles that mattered, and relaxed to both sides of each. The other methods were run only at the first site and r²SCAN's one or two highest tops, so they can miss their own highest. It's that atom's own barrier, with no field and no other defect. The charge is the whole cell's, and the barrier has no correction for its images. The film's strain energy is that of its atoms as they stand, with the guest taken away, over the untouched film. Its lasting change compares the last site with the first, each emptied and relaxed. Two of the film's atoms count as bonded up to 0.33 Å over their covalent radii's sum, unless both are Si, Ge, B or P and they share two or more N, O or C neighbours. A bond is listed as broken or made only if their distance also changes by over 0.5 Å, and a metal's contacts with metals, Si or Ge aren't listed.", "this_charge's_mean_energy_over_the_stablest_at_mid-gap_eV": {"r²SCAN": 0.0, "HSE06": 0.0}, "mean_barrier_eV": {"r²SCAN": 0.64, "r²SCAN+rVV10": 0.66, "PBEsol": 0.69, "HSE06": 0.59, "DD-PBE0": 0.64}, "methods_spread_percent_of_r²SCAN's": 16, "methods_agree_on_the_cells'_order": true, "rates": {"about": "log₁₀ of the rate a second of such a move, from each method's mean barrier, with an assumed prefactor of 10¹³ a second, no field, and the film and the charge unchanged. An error of 0.2 eV is 1.5 powers of ten at 400 °C.", "100 °C": {"r²SCAN": 4.4, "r²SCAN+rVV10": 4.1, "PBEsol": 3.7, "HSE06": 5.0, "DD-PBE0": 4.4, "r²SCAN's_slowest_and_fastest_cells": [1.9, 6.4]}, "400 °C": {"r²SCAN": 8.2, "r²SCAN+rVV10": 8.1, "PBEsol": 7.8, "HSE06": 8.6, "DD-PBE0": 8.2, "r²SCAN's_slowest_and_fastest_cells": [6.8, 9.3]}}, "by_cell": {"cell 1": {"search": "235 pulls and 14 bands met 96 sites and 32 converged saddles, in 7,318 force calls, of which the last 4,084 gained little or nothing.", "barrier_eV": {"r²SCAN": 0.49, "r²SCAN+rVV10": 0.49, "PBEsol": 0.57, "HSE06": 0.44, "DD-PBE0": 0.52}, "r²SCAN": {"lowest_site": {"film's_bonds_changed": "none", "neighbours_Å": "O 2.03, O 2.16, O 2.17, O 2.58", "guest's_Bader_charge_e": 0.85, "cell's_moment_μB": 3.0, "guest's_Hirshfeld_moment_μB": 2.9, "highest_filled_level": {"over_the_film's_valence_edge_eV": 3.34, "share_on_the_guest": 0.9}, "film's_strain_energy_eV": 0.68, "atoms_within_3.6_Å_of_the_guest_xyz": "O 1.39 -1.30 -0.70; O -1.11 -0.42 1.80; O -1.74 1.29 0.13; O 2.06 1.04 -1.14; Si -2.47 0.37 1.32; Si 2.18 -0.43 -1.86; Si -1.20 2.88 0.19; Si -0.17 -0.23 3.17; O 0.04 3.17 -0.78; Si 1.74 -2.89 -0.31; O 1.16 -1.12 2.99; O 1.37 -0.52 -3.24; O 1.42 -3.06 1.24"}, "highest_top": {"distance_from_the_lowest_site_Å": 3.7, "film's_bonds_changed_since_then": "none", "neighbours_Å": "O 2.10, O 2.34, O 2.36", "guest's_Bader_charge_e": 0.86, "cell's_moment_μB": 3.0, "guest's_Hirshfeld_moment_μB": 2.97, "highest_filled_level": {"over_the_film's_valence_edge_eV": 2.69, "share_on_the_guest": 0.88}, "lowest_empty_level": {"over_the_film's_valence_edge_eV": 4.32, "share_on_the_guest": 0.47}, "film's_strain_energy_eV": 0.68, "atoms_within_3.6_Å_of_the_guest_xyz": "O -0.93 1.00 1.60; O 1.59 0.28 -1.69; O -0.30 -1.37 -1.90; Si 0.48 -0.21 -2.78; Si -2.43 0.34 1.97; O -2.51 0.61 -1.84; Si 0.04 2.08 2.44; O -3.25 0.54 0.62; O 1.16 1.06 3.01; O -2.24 -1.23 2.28; O 0.71 3.11 1.37; O -0.49 0.94 -3.33; Si 3.20 -0.16 -1.61"}, "hops": [{"top_eV": 0.49, "neighbours_at_the_top_Å": "O 2.10, O 2.34, O 2.36", "next_site_eV": 0.21, "neighbours_there_Å": "O 1.98, O 2.03", "guest_moves_Å": 5.5, "film's_largest_move_Å": 0.4, "lesser_sites_passed": 5}, {"top_eV": 0.37, "neighbours_at_the_top_Å": "O 2.04, O 2.25, O 2.39, O 2.50", "next_site_eV": 0.11, "neighbours_there_Å": "O 2.05, O 2.09, O 2.19", "guest_moves_Å": 1.7, "film's_largest_move_Å": 0.3}, {"top_eV": 0.37, "neighbours_at_the_top_Å": "O 2.19, O 2.26, O 2.30, O 2.38", "next_site_eV": 0.28, "neighbours_there_Å": "O 1.99, O 2.02, O 2.47", "guest_moves_Å": 2.0, "film's_largest_move_Å": 0.3}, {"top_eV": 0.34, "neighbours_at_the_top_Å": "O 2.07, O 2.13, O 2.25", "next_site_eV": 0.27, "neighbours_there_Å": "O 2.23, O 2.31, O 2.35, O 2.43, O 2.47", "guest_moves_Å": 1.4, "film's_largest_move_Å": 0.3}, {"top_eV": 0.38, "neighbours_at_the_top_Å": "O 2.27, O 2.40, O 2.41, O 2.45", "next_site_eV": 0.29, "neighbours_there_Å": "O 2.13, O 2.19", "guest_moves_Å": 1.2, "film's_largest_move_Å": 0.3}, {"top_eV": 0.42, "neighbours_at_the_top_Å": "O 2.24, O 2.36, O 2.46", "next_site_eV": 0.22, "neighbours_there_Å": "O 2.14, O 2.22, O 2.36, O 2.51", "guest_moves_Å": 1.6, "film's_largest_move_Å": 0.5}], "film's_bonds_changed_at_the_end": "none", "lasting_change_in_the_film_eV": 0.0}}, "cell 2": {"search": "282 pulls and 16 bands met 67 sites and 31 converged saddles, in 7,176 force calls, of which the last 3,752 gained little or nothing.", "barrier_eV": {"r²SCAN": 0.51, "r²SCAN+rVV10": 0.53, "PBEsol": 0.49, "HSE06": 0.43, "DD-PBE0": 0.4}, "r²SCAN": {"lowest_site": {"film's_bonds_changed": "none", "neighbours_Å": "O 2.11, O 2.14, O 2.31, O 2.34, O 2.46", "guest's_Bader_charge_e": 0.88, "cell's_moment_μB": 3.0, "guest's_Hirshfeld_moment_μB": 2.92, "highest_filled_level": {"over_the_film's_valence_edge_eV": 3.48, "share_on_the_guest": 0.84}, "film's_strain_energy_eV": 0.57, "atoms_within_3.6_Å_of_the_guest_xyz": "O -2.07 0.08 -0.39; O 1.16 0.91 -1.56; O -1.27 -0.12 1.92; O 1.86 1.16 0.81; O 0.74 -1.67 1.65; Si 1.81 2.06 -0.56; Si -2.72 0.03 1.16; Si -0.27 -1.05 2.79; Si -2.33 -0.13 -2.02; Si 1.45 0.07 -2.96; O 1.52 -1.49 -2.60; O 0.83 3.31 -0.46; O -1.71 -1.51 -2.64; O -1.79 1.18 -2.82"}, "highest_top": {"distance_from_the_lowest_site_Å": 8.1, "film's_bonds_changed_since_then": "none", "neighbours_Å": "O 2.15, O 2.22, O 2.26, O 2.32", "guest's_Bader_charge_e": 0.86, "cell's_moment_μB": 3.0, "guest's_Hirshfeld_moment_μB": 2.86, "highest_filled_level": {"over_the_film's_valence_edge_eV": 3.61, "share_on_the_guest": 0.9}, "film's_strain_energy_eV": 0.52, "atoms_within_3.6_Å_of_the_guest_xyz": "O -1.54 0.15 -1.48; O 2.02 0.17 -0.88; O 1.49 -0.59 1.59; O -1.15 -2.01 -0.07; O 0.71 2.38 -1.00; Si 2.72 -0.12 0.58; Si -2.10 -1.36 -1.24; Si 1.67 1.42 -1.93; O -1.24 2.59 0.85; O -0.56 -1.99 2.42; Si -0.71 3.12 -0.59; Si 1.04 -1.90 2.53; Si -1.59 -2.65 1.40; O 0.94 0.87 -3.26; Si -2.18 1.34 -2.48"}, "hops": [{"top_eV": 0.43, "neighbours_at_the_top_Å": "O 1.96, O 1.96", "next_site_eV": 0.31, "neighbours_there_Å": "O 2.17, O 2.25, O 2.28, O 2.47", "guest_moves_Å": 3.1, "film's_largest_move_Å": 0.2, "lesser_sites_passed": 1}, {"top_eV": 0.45, "neighbours_at_the_top_Å": "O 2.17, O 2.28, O 2.34, O 2.48", "next_site_eV": -0.01, "neighbours_there_Å": "O 1.94, O 2.11, O 2.16", "guest_moves_Å": 3.2, "film's_largest_move_Å": 0.3, "lesser_sites_passed": 2}, {"top_eV": 0.26, "neighbours_at_the_top_Å": "O 2.14, O 2.19", "next_site_eV": 0.16, "neighbours_there_Å": "O 2.19, O 2.32, O 2.39, O 2.49", "guest_moves_Å": 1.7, "film's_largest_move_Å": 0.2, "lesser_sites_passed": 2}, {"top_eV": 0.43, "neighbours_at_the_top_Å": "O 2.23, O 2.29", "next_site_eV": 0.34, "neighbours_there_Å": "O 2.21, O 2.22, O 2.29", "guest_moves_Å": 1.8, "film's_largest_move_Å": 0.2}, {"top_eV": 0.51, "neighbours_at_the_top_Å": "O 2.15, O 2.22, O 2.26, O 2.32", "next_site_eV": 0.05, "neighbours_there_Å": "O 2.03, O 2.15, O 2.25", "guest_moves_Å": 4.1, "film's_largest_move_Å": 0.3, "lesser_sites_passed": 1}, {"top_eV": 0.2, "top_is": "a site with next to no barrier beside it", "neighbours_at_the_top_Å": "O 2.04, O 2.06", "next_site_eV": 0.2, "neighbours_there_Å": "O 2.04, O 2.06", "guest_moves_Å": 1.6, "film's_largest_move_Å": 0.4}], "film's_bonds_changed_at_the_end": "none", "lasting_change_in_the_film_eV": 0.0}}, "cell 3": {"search": "204 pulls and 21 bands met 67 sites and 24 converged saddles, in 5,188 force calls, of which the last 3,807 gained little or nothing.", "barrier_eV": {"r²SCAN": 0.75, "r²SCAN+rVV10": 0.76, "PBEsol": 0.75, "HSE06": 0.76, "DD-PBE0": 0.82}, "r²SCAN": {"lowest_site": {"film's_bonds_changed": "none", "neighbours_Å": "O 2.04, O 2.06, O 2.21", "guest's_Bader_charge_e": 0.85, "cell's_moment_μB": 3.0, "guest's_Hirshfeld_moment_μB": 2.89, "highest_filled_level": {"over_the_film's_valence_edge_eV": 3.53, "share_on_the_guest": 0.9}, "film's_strain_energy_eV": 0.49, "atoms_within_3.6_Å_of_the_guest_xyz": "O 1.14 1.65 0.36; O -1.40 -1.47 0.35; O -0.25 0.32 -2.18; O 2.32 -0.15 1.71; Si -1.75 -1.33 2.00; O -0.54 -0.73 2.89; Si 2.47 1.39 1.32; Si 0.88 2.95 -0.63; Si 1.08 1.03 -2.86; Si -2.55 -1.96 -0.79; O -2.33 -1.15 -2.13; O -0.70 3.27 -0.57; O 1.41 2.39 -2.05; Si -1.56 -0.16 -3.10; O -2.96 -0.31 1.96"}, "highest_top": {"distance_from_the_lowest_site_Å": 1.5, "film's_bonds_changed_since_then": "none", "neighbours_Å": "O 2.19, O 2.30, O 2.32, O 2.47", "guest's_Bader_charge_e": 0.88, "cell's_moment_μB": 3.0, "guest's_Hirshfeld_moment_μB": 2.93, "highest_filled_level": {"over_the_film's_valence_edge_eV": 3.37, "share_on_the_guest": 0.91}, "lowest_empty_level": {"over_the_film's_valence_edge_eV": 4.41, "share_on_the_guest": 0.48}, "film's_strain_energy_eV": 0.51, "atoms_within_3.6_Å_of_the_guest_xyz": "O -0.14 2.02 0.83; O 0.97 0.19 2.08; O 0.88 0.30 -2.13; O -1.67 0.70 -1.69; Si -0.33 1.41 -2.31; Si 1.14 1.79 1.83; O -2.79 -1.20 0.90; O 0.02 2.79 -1.57; Si -0.50 3.31 -0.12; O 2.53 2.08 1.10; Si 1.31 -0.86 -3.22"}, "hops": [{"top_eV": 0.75, "neighbours_at_the_top_Å": "O 2.19, O 2.30, O 2.32, O 2.47", "next_site_eV": 0.4, "neighbours_there_Å": "O 2.10, O 2.14, O 2.30", "guest_moves_Å": 3.2, "film's_largest_move_Å": 0.4}, {"top_eV": 0.58, "top_is": "a site with next to no barrier beside it", "neighbours_at_the_top_Å": "O 2.17, O 2.21, O 2.47", "next_site_eV": 0.47, "neighbours_there_Å": "O 2.10, O 2.14, O 2.25, O 2.27", "guest_moves_Å": 1.7, "film's_largest_move_Å": 0.4, "lesser_sites_passed": 1}, {"top_eV": 0.59, "neighbours_at_the_top_Å": "O 1.98, O 2.01, O 2.50", "next_site_eV": 0.39, "neighbours_there_Å": "O 2.09, O 2.17, O 2.17, O 2.18", "guest_moves_Å": 2.4, "film's_largest_move_Å": 0.3, "lesser_sites_passed": 1}, {"top_eV": 0.69, "neighbours_at_the_top_Å": "O 1.96, O 1.99", "next_site_eV": 0.49, "neighbours_there_Å": "O 2.12, O 2.22, O 2.36", "guest_moves_Å": 2.6, "film's_largest_move_Å": 0.4, "lesser_sites_passed": 1}, {"top_eV": 0.57, "neighbours_at_the_top_Å": "O 2.11, O 2.24, O 2.45", "next_site_eV": 0.44, "neighbours_there_Å": "O 2.20, O 2.29, O 2.29", "guest_moves_Å": 1.3, "film's_largest_move_Å": 0.4}, {"top_eV": 0.64, "neighbours_at_the_top_Å": "O 2.06, O 2.20, O 2.34", "next_site_eV": 0.5, "neighbours_there_Å": "O 2.10, O 2.12, O 2.14", "guest_moves_Å": 2.0, "film's_largest_move_Å": 0.4}], "film's_bonds_changed_at_the_end": "none", "lasting_change_in_the_film_eV": 0.0}}, "cell 4": {"search": "183 pulls and 26 bands met 57 sites and 13 converged saddles, in 5,269 force calls, of which the last 3,920 gained little or nothing.", "barrier_eV": {"r²SCAN": 0.82, "r²SCAN+rVV10": 0.85, "PBEsol": 0.94, "HSE06": 0.75, "DD-PBE0": 0.82}, "r²SCAN": {"lowest_site": {"film's_bonds_changed": "none", "neighbours_Å": "O 2.07, O 2.08, O 2.20, O 2.33", "guest's_Bader_charge_e": 0.86, "cell's_moment_μB": 3.0, "guest's_Hirshfeld_moment_μB": 2.9, "highest_filled_level": {"over_the_film's_valence_edge_eV": 3.4, "share_on_the_guest": 0.86}, "film's_strain_energy_eV": 0.58, "atoms_within_3.6_Å_of_the_guest_xyz": "O -0.43 1.52 1.34; O 0.81 -1.92 0.04; O -2.14 -0.36 0.33; O 0.79 -0.69 -2.08; Si 1.47 -2.06 -1.47; Si 0.15 -2.84 1.24; Si -1.46 2.71 0.76; Si 0.34 1.42 2.83; Si -3.09 0.68 -0.51; Si -2.52 -1.44 1.49; O 0.75 -0.08 3.21; O -1.49 -2.68 1.26; O -1.83 -2.02 -1.91; O -2.62 0.54 -2.04; O -2.81 2.12 0.12; O -0.73 3.43 -0.46; Si 0.33 -0.05 -3.52; O 0.17 1.51 -3.24"}, "highest_top": {"distance_from_the_lowest_site_Å": 4.7, "film's_bonds_changed_since_then": "none", "neighbours_Å": "O 2.15, O 2.23, O 2.43", "guest's_Bader_charge_e": 0.88, "cell's_moment_μB": 3.0, "guest's_Hirshfeld_moment_μB": 2.94, "highest_filled_level": {"over_the_film's_valence_edge_eV": 3.36, "share_on_the_guest": 0.91}, "lowest_empty_level": {"over_the_film's_valence_edge_eV": 3.95, "share_on_the_guest": 0.58}, "film's_strain_energy_eV": 0.44, "atoms_within_3.6_Å_of_the_guest_xyz": "O 2.09 -0.27 0.44; O -0.53 -1.26 1.76; O 0.77 -2.30 -0.17; Si -0.33 -2.69 0.95; Si 2.33 -1.89 0.15; O 1.99 2.26 -0.05; O -0.57 1.32 -2.73; Si 2.97 1.12 0.55; O -0.48 -1.41 -2.96; O -1.75 -3.08 0.35"}, "hops": [{"top_eV": 0.76, "neighbours_at_the_top_Å": "O 2.05, O 2.10, O 2.12, O 2.48", "next_site_eV": 0.35, "neighbours_there_Å": "O 2.10, O 2.13, O 2.14, O 2.45", "guest_moves_Å": 3.5, "film's_largest_move_Å": 0.3, "lesser_sites_passed": 1}, {"top_eV": 0.82, "neighbours_at_the_top_Å": "O 2.15, O 2.23, O 2.43", "next_site_eV": 0.5, "neighbours_there_Å": "O 2.10, O 2.16, O 2.20", "guest_moves_Å": 3.1, "film's_largest_move_Å": 0.2}, {"top_eV": 0.59, "neighbours_at_the_top_Å": "O 2.12, O 2.22, O 2.46", "next_site_eV": 0.48, "neighbours_there_Å": "O 2.09, O 2.11, O 2.26", "guest_moves_Å": 1.2, "film's_largest_move_Å": 0.2}, {"top_eV": 0.62, "neighbours_at_the_top_Å": "O 2.16, O 2.26, O 2.32, O 2.45", "next_site_eV": 0.23, "neighbours_there_Å": "O 2.14, O 2.23, O 2.24, O 2.43, O 2.55", "guest_moves_Å": 2.1, "film's_largest_move_Å": 0.2}, {"top_eV": 0.66, "neighbours_at_the_top_Å": "O 2.13, O 2.19, O 2.25, O 2.41", "next_site_eV": 0.46, "neighbours_there_Å": "O 1.92, O 1.94", "guest_moves_Å": 2.8, "film's_largest_move_Å": 0.3, "lesser_sites_passed": 1}, {"top_eV": 0.59, "top_is": "the highest point of a pull or a band, as no saddle converged", "neighbours_at_the_top_Å": "O 1.96, O 2.12, O 2.21", "next_site_eV": 0.27, "neighbours_there_Å": "O 1.98, O 2.00", "guest_moves_Å": 2.5, "film's_largest_move_Å": 0.2}], "film's_bonds_changed_at_the_end": "none", "lasting_change_in_the_film_eV": 0.0}}}, "doubts": ["Some of these results are doubtful; see the notes after them."], "notes_on_the_results": {"doubts": ["At the highest top in cell 4, the state in DD-PBE0 has a moment of about 5 μB, but the structure was found with 3."]}, "run_times": ["further relaxations at one charge, in r²SCAN at the searches' cutoff, in our DFT code, 4 runs (109 atoms): 195 to 247 s each on one H200.", "a stretch of the search for hops, in r²SCAN at the searches' cutoff, in our DFT code, 4 runs (109 atoms): 2,657 to 3,347 s each on one H200.", "bands that could complete a lower chain, in r²SCAN at the searches' cutoff, in our DFT code, 2 runs (109 atoms): 99 to 167 s each on one H100.", "single points in r²SCAN, with the search for lower states, in our DFT code, 12 runs (108 to 109 atoms): 87 to 747 s each on 8 vCPUs (AMD EPYC).", "single points in r²SCAN, then r²SCAN+rVV10, then PBEsol, with the search for lower states, in our DFT code, 12 runs (109 atoms): 153 to 308 s each on 8 vCPUs (AMD EPYC).", "single points in HSE06, then DD-PBE0, with the search for lower states, in our DFT code, 12 runs (109 atoms): 42 to 97 s each on one H200.", "relaxations of the film with the guest taken out, in r²SCAN at the searches' cutoff, in our DFT code, 4 runs (108 atoms): 69 to 121 s each on 4 vCPUs (AMD EPYC)."]}